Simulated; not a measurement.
{"formula": "C26H26BrN3O3", "space_group": "P1", "property": "spin–orbit splittings at the band edges", "method": {"name": "r²SCAN with spin–orbit coupling", "program": "dft", "known_error": "In our tests on 11 semiconductors with no atom heavier than tellurium, r²SCAN's split-off energies were typically 5% under the measured ones (in Carrier and Wei, arXiv:cond-mat/0403409), while its gaps are usually too narrow, and its spin splittings have had only one test against measurement (Sakano et al., arXiv:1205.3005)."}, "notes": ["The bands, and so the gap, were made self-consistent with spin–orbit coupling, with no atom moved.", "Coordinates of k are in the reciprocal axes of the conventional cell.", "The remaining notes are on the crystal's structure and ground state.", "In a crystal of molecules, the gap in r²SCAN+rVV10 was typically 35 to 45% narrower than by G₀W₀ in our tests."], "values": {"r²SCAN_gap_without_the_coupling_eV": 2.41, "r²SCAN_gap_with_the_coupling_eV": 2.41, "valence_top_at": "near k = (0.5, 0.04, −0.5)", "conduction_bottom_at": "zone-boundary point k = (0, 0.5, 0.5)", "valence_spin_splitting_meV": 1, "valence_spin_splitting_coefficient_α_eV_Å": "under 0.05", "conduction_spin_splitting_meV": 0, "conduction_spin_splitting_coefficient_α_eV_Å": "under 0.05"}, "structure": {"cell": {"a": 5.307, "b": 10.571, "c": 10.847, "alpha": 73.38, "beta": 88.08, "gamma": 78.44}, "sites": [["C", "1a", 0, 0, 0], ["C", "1a", 0.0002, 0.1748, 0.3035], ["C", "1a", 0.0536, 0.5544, 0.5782], ["C", "1a", 0.0774, 0.6053, 0.1637], ["C", "1a", 0.173, 0.043, 0.5273], ["C", "1a", 0.2314, 0.1283, 0.3952], ["C", "1a", 0.3439, 0.6952, 0.8329], ["C", "1a", 0.3397, 0.2478, 0.4054], ["C", "1a", 0.406, 0.5555, 0.8844], ["C", "1a", 0.4286, 0.9401, 0.3117], ["C", "1a", 0.4668, 0.7785, 0.8764], ["C", "1a", 0.5182, 0.2772, 0.0153], ["C", "1a", 0.5913, 0.5, 0.983], ["C", "1a", 0.6536, 0.5372, 0.4294], ["C", "1a", 0.6611, 0.7231, 0.9733], ["C", "1a", 0.7077, 0.7495, 0.2576], ["C", "1a", 0.7229, 0.5823, 0.0272], ["C", "1a", 0.7228, 0.4385, 0.5457], ["C", "1a", 0.7351, 1.0055, 0.8277], ["C", "1a", 0.7813, 0.6442, 0.386], ["C", "1a", 0.8004, 0.8059, 0.0221], ["C", "1a", 0.8348, 0.9319, 0.9535], ["C", "1a", 0.9177, 0.5138, 0.1338], ["C", "1a", 0.9209, 0.7451, 0.155], ["C", "1a", 0.9247, 0.4482, 0.6183], ["C", "1a", 0.9805, 0.6522, 0.4625], ["H", "1a", 0.0415, 0.4282, 0.111], ["H", "1a", 0.0528, 0.806, 0.1718], ["H", "1a", 0.0578, 0.2115, 0.2044], ["H", "1a", 0.0841, 0.7339, 0.4307], ["H", "1a", 0.0308, 0.1045, 0.5724], ["H", "1a", 0.0937, 0.9578, 0.5202], ["H", "1a", 0.1648, 0.5604, 0.2599], ["H", "1a", 0.2131, 0.5598, 0.6349], ["H", "1a", 0.2334, 0.6175, 0.0959], ["H", "1a", 0.1936, 0.7392, 0.759], ["H", "1a", 0.1951, 0.3137, 0.4449], ["H", "1a", 0.3055, 0.4914, 0.8509], ["H", "1a", 0.3108, 0.3089, 0.0235], ["H", "1a", 0.3922, 0.3048, 0.3103], ["H", "1a", 0.3468, 1.0073, 0.5885], ["H", "1a", 0.4072, 0.8863, 0.8378], ["H", "1a", 0.5096, 0.2129, 0.4691], ["H", "1a", 0.4958, 0.5302, 0.3723], ["H", "1a", 0.5597, 0.2703, 0.9178], ["H", "1a", 0.5298, 0.7335, 0.2219], ["H", "1a", 0.5838, 0.1801, 0.0853], ["H", "1a", 0.6224, 0.3557, 0.5791], ["H", "1a", 0.8139, 0.921, 0.2856], ["H", "1a", 0.8157, 0.4681, 0.2194], ["H", "1a", 0.8695, 0.2569, 0.3286], ["H", "1a", 0.8945, 0.0955, 0.3099], ["O", "1a", 0.2343, 0.8929, 0.3185], ["O", "1a", 0.4494, 0.0519, 0.3412], ["O", "1a", 0.655, 0.3676, 0.0467], ["N", "1a", 0.1414, 0.058, 0.0285], ["N", "1a", 0.6576, 0.8856, 0.2696], ["N", "1a", 0.6609, 0.0736, 0.7266], ["Br", "1a", 0.0334, 0.3117, 0.7736]], "relaxed_in": "r²SCAN+rVV10", "starting_structure": "a measured one from the Crystallography Open Database"}, "ground_state": {"method": "r²SCAN+rVV10", "program": "dft", "energy_above_hull_meV_per_atom": 225, "magnetic_order": "none"}, "notes_on_the_results": {"notes": ["Without the coupling, neither edge is a threefold level that lies clear of the other bands, so no split-off energy is given.", "Spins at the valence edge: the band's two branches lie within 1 meV of each other. Near the zone-boundary point k = (0.5, 0, −0.5) they have no splitting that is linear in k, or one with a coefficient under 0.05 eV Å. The fit gives about 0.015, which is too small to be resolved here.", "Spins at the conduction edge: the band's two branches lie within 1 meV of each other. Near the zone-boundary point k = (0, 0.5, 0.5) they have no splitting that is linear in k, or one with a coefficient under 0.05 eV Å."]}, "run_times": {"this_property": ["r²SCAN single point, 2 runs (59 atoms): 13 s (20 k-points) and 25 s (72 k-points) on 16 vCPUs (AMD EPYC).", "r²SCAN single point with band energies, 2 runs (59 atoms, 20 k-points): 26 s (bands at 30 k-points) and 38 s (bands at 82 k-points) on 16 vCPUs (AMD EPYC).", "r²SCAN+SOC single point with band energies (59 atoms, 20 k-points, with a search for the band edges over many further k-points): 2.2 min on 16 vCPUs (AMD EPYC).", "Together these used 62 vCPU-minutes."]}}